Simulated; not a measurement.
{"formula": "Ag3VSe3S", "space_group": "R3m", "property": "point defect", "of": {"defect": "V vacancy"}, "method": {"name": "HSE06 supercell at one k-point, with the atoms held where r²SCAN+rVV10 left them after a search in PBEsol, and corrected for its size", "program": "VASP 6.6.1, with our DFT code for the band gap and the permittivities, and pydefect 0.10.1 for the correction"}, "notes": ["Charges from +1 to −5 were calculated, in a supercell of 48 atoms whose images lie 10.3 Å apart. There, at one mean-value k-point, away from Γ, VASP relaxed 49 defect structures with PBEsol, and then, with r²SCAN+rVV10, the best at each charge that the defect held. A relaxation stops, often at its first step in the second functional, once it is predicted to gain under 4 meV more in the first or 8 meV in the second, and that gain is counted. One that runs out of steps may have up to 50 meV left. The size correction (after Kumagai and Oba) uses a static permittivity of 6.5 to 6.9 by axis.", "Only the nearest neighbours are listed, so longer bonds may be left out.", "The remaining notes are on the crystal's structure and ground state.", "r²SCAN+rVV10 puts Cu's and Ag's filled d levels too high, so such a compound's gap is typically 0.6 to 1.1 eV too narrow, and can close."], "caution": "Some of these results are doubtful; see the notes after them.", "values": {"host_band_gap_eV": 1.55, "stable_charges": null, "transition_levels": [{"charges": "+1/0", "above_valence_band_eV": 0.33, "below_conduction_band_eV": 1.22}, {"charges": "0/-1", "above_valence_band_eV": 0.93, "below_conduction_band_eV": 0.62}, {"charges": "-1/-4", "above_valence_band_eV": null, "below_conduction_band_eV": null}]}, "structure": {"cell": {"a": 8.378, "c": 10.852}, "sites": [["Ag", "9b", 0.1674, 0.8326, 0], ["V", "3a", 0, 0, 0.1655], ["Se", "9b", 0.1562, 0.8438, 0.2374], ["S", "3a", 0, 0, 0.9614]], "relaxed_in": "r²SCAN+rVV10", "starting_structure": "a calculated one from the Open Quantum Materials Database"}, "ground_state": {"method": "r²SCAN+rVV10", "program": "our DFT code", "energy_above_hull_meV_per_atom": 92, "magnetic_order": "none"}, "notes_on_the_results": {"notes": ["VASP then ran HSE06 on seven of the defect's structures and on the perfect cell, with the atoms held. Those are the states that were stable in r²SCAN or might become so, and the hybrid hasn't tested any other charge. The valence-band top is the perfect cell's highest level, moved by r²SCAN's step from its k-point to the true top, and the gap of 1.5 eV is HSE06's by our DFT code.", "The study in r²SCAN has these doubts. At a charge of −3 the search missed a lower structure, that of the next charge, so its energy and levels aren't settled. That charge may be the lowest in mid-gap, so the energy there isn't settled. The closed shell at a charge of −5 didn't come out stable, but may be, since in r²SCAN the size correction and the valence-band top's move to HSE06's come to over two thirds of its level's height. The hybrid ran only on its structures, so a level beside a charge of −3 isn't settled here either.", "As the Fermi level rises through the gap, the defect's charge seems to go from +1 to 0, then −1, then −4. (+1/0) lies 0.33 eV above the valence-band top and 1.22 eV below the conduction-band bottom. (0/−1) lies 0.93 eV above the valence-band top and 0.62 eV below the conduction-band bottom. (−1/−4) isn't settled, and came out 1.48 eV above the valence-band top and 0.07 eV below the conduction-band bottom. It takes more than one electron at once, but there the charge −2 lies 0.06 eV higher and −3 lies 0.06 eV higher, so near that a negative U isn't shown.", "Counting from the valence-band top, the study from r²SCAN+rVV10's energies, in the same gap, has (+1/−1) at 0.45 eV; (−1/−2) at 1.05 eV; (−2/−4) at 1.12 eV. Not all of that study's levels are settled.", "At a charge of −4, with one unpaired electron and 52% of the atoms' spin on two V, one Ag and one Se, its nearest S (at first 2.21 Å away) moves about 0.75 Å outwards, and its 3 nearest Se (at first 2.40 Å away) move about 0.65 Å outwards. At a charge of −1, one Se atom nearby moves 1.7 Å towards the site, and then has 1 S at 2.26 Å and 1 Se at 2.38 Å, while one other Se atom moves 1.6 Å away from the site. At a charge of 0, with one unpaired electron and 81% of the atoms' spin on one V, one Ag atom nearby moves 3.0 Å away from the site, and then has 5 Se at 2.65 to 3.20 Å, 2 Ag at 2.80 to 2.87 Å and 1 V at 3.11 Å, while one other Ag atom moves 2.1 Å, and 4 atoms have between them formed 2 S–Se bonds of 2.20 to 2.23 Å and 1 Se–Se bond of 2.43 Å. At a charge of +1, one Ag atom nearby moves 2.8 Å away from the site, and then has 6 Se at 2.60 to 3.14 Å, 2 Ag at 2.80 to 2.84 Å and 1 V at 3.04 Å, while one other Ag atom moves 1.9 Å, and 4 atoms have between them formed 2 S–Se bonds of 2.19 to 2.24 Å and 1 Se–Se bond of 2.44 Å.", "At a charge of −3 or above, the vacancy's holes can bond the anions around it in many ways. So further starting structures brought those anions together, or moved one towards the empty site. The most promising new structures, if any, were also relaxed in r²SCAN+rVV10, and count where it finds them clearly lower. A still lower one isn't ruled out. That near the conduction-band bottom, and at so high a charge, (−1/−4) may not lie in the gap at all, given the error of the correction for the cell's size."], "on_the_method": {"known_error": "This sort of defect wasn't checked systematically, but donors' levels deeper than 0.1 eV were 0.3 eV from measured ones on average, and anion vacancies' 0.5 eV."}}, "run_times": {"this_property": ["Our DFT code, r²SCAN single point, 2 runs (8 atoms): 10 s (54 k-points) and 15 s (196 k-points) on 4 vCPUs (AMD EPYC).", "Our DFT code, r²SCAN single point with band energies, 3 runs (8 atoms, 108 k-points): from 9 s (bands at 8 k-points) to 44 s (bands at 26 k-points) on 4 vCPUs, summing to 85 s.", "Our DFT code, HSE06 single point with band energies (8 atoms, 80 k-points, bands at 3 k-points): 2.4 min on 16 vCPUs (Intel Xeon).", "Our DFT code, r²SCAN single point with band energies (8 atoms, 108 k-points, bands at 4 k-points): 11 s on 4 vCPUs (Intel Xeon).", "Our DFT code, r²SCAN DFPT Γ-point phonons, permittivity and Born charges with their ground state (8 atoms, 108 k-points, further k-points of its own for the field's response): 53 s on 16 vCPUs (Intel Xeon).", "pydefect, finite-size charge corrections, 61 runs: 2 to 4 s each on 4 vCPUs (AMD EPYC), summing to 2.6 min.", "Its runs, timed or not, include those on the perfect crystal, and the semilocal search for the defect's structures."]}}